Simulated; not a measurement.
{"formula": "BeSnN2", "space_group": "I-42d", "property": "large polarons", "method": {"name": "r²SCAN, by Fröhlich's model and Feynman's solution of it, from the band masses, the Born charges and the vibrations at Γ", "program": "dft", "known_error": "In our tests on six simple semiconductors and halides, the electrons' coupling lay within 20% of the value that follows from measurements in five (listed by Devreese, arXiv:cond-mat/0004497) and was half of it in CuCl (whose measured phonon we took from memory), and holes, edges of d or f bands and compounds of Pb, Bi or Po weren't tested."}, "notes": ["Spin–orbit coupling is left out. Where an edge is made of the levels of Sn, other than s levels, it can change that carrier's mass severalfold, and the other values change with the mass.", "Masses are in electron masses, at the polar phonons' energy from each band edge, and α is the Fröhlich coupling. The model leaves out short-range forces, which can trap a carrier whatever its α.", "The remaining notes are on the crystal's structure and ground state.", "The gap in r²SCAN is typically 20 to 30% too narrow, by our tests."], "caution": "The crystal's structure or ground state is in some doubt; see the notes after the results.", "values": {"electron_frohlich_coupling": 0.454, "electron_polaron_binding_meV": 40, "electron_polaron_mass_m_e": 0.25, "hole_frohlich_coupling": 0.939, "hole_polaron_binding_meV": 83, "hole_polaron_mass_m_e": 1.1, "mean_longitudinal_polar_phonon_meV": 87}, "structure": {"cell": {"a": 4.433, "c": 8.963}, "sites": [["Be", "4a", 0, 0, 0], ["Sn", "4b", 0, 0, 0.5], ["N", "8d", 0.1978, 0.25, 0.125]], "relaxed_in": "r²SCAN", "starting_structure": "a calculated one from the Open Quantum Materials Database"}, "ground_state": {"method": "r²SCAN", "program": "dft", "energy_above_hull_meV_per_atom": 85, "magnetic_order": "none"}, "notes_on_the_results": {"notes": ["ε∞ is 6.12 and ε₀ is 11.6, and 1/ε∞ − 1/ε₀, as a mean over directions, is 0.0771. The longitudinal polar modes that screen most lie between 52 and 100 meV.", "Electrons, at Γ: the conductivity mass is 0.23, and α uses ⟨√m⟩² = 0.22. Summed over the polar modes, α is 0.45, and with a mean phonon of 87 meV the length √(ħ/2mω) is 14.2 Å. The polaron is bound by 39.9 meV, and its mass is 0.25.", "Holes, at Γ: the conductivity mass is 0.90, and α uses ⟨√m⟩² = 0.93, over 2 bands. Summed over the polar modes, α is 0.94, and with a mean phonon of 87 meV the length √(ħ/2mω) is 6.8 Å. The polaron is bound by 83.1 meV, and its mass is 1.1. With the band's anisotropy, the coupling adds to the polaron's mass, to first order, as α = 1.10 would in a round band. By direction and band, the masses run from about 0.16 to 5.9 or more, so one mass stands for them only roughly. The band is no ellipsoid, and by a rough estimate its warping could change the polaron's mass by a tenth to a fifth.", "Each band within 0.12 eV of an edge is calculated out to 0.4 Å⁻¹ from it, and interpolated smoothly between the calculated directions. The conductivity mass is from the carriers' mean squared speed in those bands, by Boltzmann's weights. Their kT is set to two fifths of the phonons' energy, so that a parabolic band's current would be carried at that energy.", "For the coupling and the range of masses, a band is taken as a parabola in each direction, which understates α and the polaron's mass where it flattens further out. Where it doesn't reach the phonons' energy, the parabola is fitted where it comes nearest to that, and is rough. In the coupling, a split-off band counts by its Boltzmann factor at 300 K, or is left out if it's over 0.04 eV away and flat in some direction. A polaron's mass is the conductivity mass times the factor that Feynman's whole solution gives for the ellipsoid that best fits its band.", "The remaining notes are on the crystal's structure and ground state.", "Another structure of this formula, one built by analogy with a form of BeSiN₂, in space group Pna2_1, lies 28 meV per atom below the crystal."]}, "run_times": {"this_property": ["r²SCAN DFPT Γ-point phonons, permittivity and Born charges with their ground state (8 atoms, 200 k-points, further k-points of its own for the field's response): 22 s on 16 vCPUs (Intel Xeon).", "r²SCAN single point with band energies (8 atoms, 5×5×5 k-mesh, bands at 49 k-points): 4 s on 4 vCPUs (AMD EPYC).", "Together these used 6.1 vCPU-minutes."]}}